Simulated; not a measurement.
{"formula": "Eu2(CN2)Br2", "space_group": "C2/m", "property": "relaxed structure and formation energy", "method": {"name": "r²SCAN", "program": "dft", "known_error": "On compounds other than oxides and halides in our tests, it missed measured formation enthalpies by 0.06 eV per atom and volumes by 1.6% on average. Its competing phases and elements may have used any of our builds. Put on one zero, their energies agreed within 0.13 meV per atom in nine of ten, but about one magnetic run in fifty ended in another state."}, "notes": ["A learned potential took the relaxation's first steps, and DFT finished it. No distortion of lower symmetry was looked for, except any that an order of spins or orbitals brings, so the crystal may be unstable against one.", "The hull is built from a list of measured and predicted phases of these elements, in the same method. Most of those were relaxed by a learned potential and then loosely by DFT, which in a few left the potential's cell as it was.", "Our list of phases has no other structure of this formula, so none was compared.", "r²SCAN can make the volume of a compound of divalent Eu 5% too small.", "r²SCAN can choose the wrong magnetic order, or give one to a crystal that really has none."], "structure": {"cell": {"a": 9.911, "b": 4.274, "c": 7.445, "beta": 97.5}, "sites": [["Eu", "4i", 0.319, 0, 0.215], ["C", "2a", 0, 0, 0], ["N", "4i", 0.1146, 0, 0.9528], ["Br", "4i", 0.3718, 0, 0.6508]], "relaxed_in": "r²SCAN", "before_relaxation": {"source": "a calculated one, made by putting other elements into a structure from the Materials Project or the Crystallography Open Database and relaxing it with the learned potential PET-OMat", "space_group": "C2/m", "cell": {"a": 9.959, "b": 4.301, "c": 7.521, "beta": 96.86}, "sites": [["Eu", "4i", 0.3185, 0, 0.2125], ["C", "2a", 0, 0, 0], ["N", "4i", 0.1158, 0, 0.9545], ["Br", "4i", 0.3715, 0, 0.649]]}}, "values": {"formation_energy_eV_per_atom": -1.568, "energy_above_hull_meV_per_atom": 0, "cohesive_energy_eV_per_atom": 5.03, "band_gap_eV": 1.14, "gap_is_direct": false, "least_direct_gap_eV": 1.15, "density_g_per_cm3": 5.35, "volume_Å3_per_atom": 22.33, "magnetic_order": "ferromagnetic", "kind_of_order_is_decided_in_this_method": true, "net_moment_μB_per_formula_unit": 14.0, "dimensions_of_bonding": 3, "is_polar": false, "nearest_neighbours_Å": {"C–N": 1.23, "Eu–N": 2.6, "Eu–Br": 3.1}, "neighbours": {"Eu": "3 N (2 at 2.60 and 1 at 2.62 Å) and 4 Br (3 at 3.10 and 1 at 3.22 Å)", "C": "2 N at 1.23 Å (180° apart)", "N": "1 C at 1.23 Å and 3 Eu (2 at 2.60 and 1 at 2.62 Å)", "Br": "4 Eu (3 at 3.10 and 1 at 3.22 Å)"}, "shortest_distances_of_other_pairs_Å": {"Eu–C": 3.33, "Eu–Eu": 3.94}, "lowest_mixture_of_other_formulas": [{"formula": "EuCN2", "space_group": "R-3m", "share_of_atoms": 0.571, "formation_energy_eV_per_atom": -0.935, "structure_is_by_analogy": true}, {"formula": "EuBr2", "space_group": "P4/n", "share_of_atoms": 0.429, "formation_energy_eV_per_atom": -2.324, "structure_is_from": "the Materials Project"}], "energy_above_that_mixture_meV_per_atom": -38}, "notes_on_the_results": {"notes": ["Through its 3 N and 4 Br, Eu shares edges with 7 Eu, and corners with 4 Eu. That count leaves out C.", "The formation energy is relative to distorted bcc Eu (antiferromagnetic in r²SCAN), graphite, N₂ molecules and solid Br₂.", "The relaxed crystal is itself among the listed phases, one from Alexandria.", "The band gap is indirect, from the zone-boundary point k = (1, 0, −0.5) to the zone-boundary point k = (1, 0, 0). Both edges of the gap belong to the majority spin. The least direct gap within one spin lies at the zone-boundary point k = (1, 0, 0). r²SCAN puts europium's filled 4f states too high, so the real gap may be much wider than r²SCAN's. Here k is in the reciprocal axes of the conventional cell."]}, "run_times": {"relaxation_and_ground_state": ["r²SCAN single point, 18 runs (spin-polarised): from 8 s (7 atoms, 50 k-points, light settings) to 25 s (7 atoms, 240 k-points) on 4 vCPUs, summing to 4.4 min.", "r²SCAN single point, 2 runs (spin-polarised): 8 s (14 atoms, 120 k-points) and 11 s (28 atoms, 16 k-points, light settings) on 16 vCPUs (AMD EPYC).", "r²SCAN relaxation (7 atoms, 72 k-points, spin-polarised, 5 steps): 9 s on 16 vCPUs (AMD EPYC).", "r²SCAN single point with band energies, 2 runs (7 atoms, 240 k-points, spin-polarised): 11 s (bands at 37 k-points) and 17 s (bands at 125 k-points) on 16 vCPUs (AMD EPYC).", "Together these used 32 vCPU-minutes."]}}